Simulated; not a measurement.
{"formula": "Ag2SnTe2S", "space_group": "Cmc2_1", "property": "point defect", "of": {"defect": "S on Te's site"}, "method": {"name": "r²SCAN+rVV10 supercell at one k-point, searched from several starting structures in PBEsol, corrected for its size, and set against HSE06's band edges", "program": "VASP 6.6.1, with our DFT code for the band edges and the permittivity, and pydefect 0.10.1 for the correction"}, "notes": ["An electron that might trap itself beside it wasn't sought. Only the nearest neighbours are listed, so longer bonds may be left out.", "The remaining notes are on the crystal's structure and ground state.", "r²SCAN+rVV10 puts Cu's and Ag's filled d levels too high, so such a compound's gap is typically 0.6 to 1.1 eV too narrow, and can close."], "caution": "Some of these results are doubtful; see the notes after them.", "values": {"host_band_gap_eV": 0.59, "stable_charges": [0], "transition_levels": [], "formation_energy_with_fermi_level_at_valence_band_top_eV": {"0": 0.17, "-1": 0.96, "-2": 1.55}, "formation_energy_with_fermi_level_in_mid_gap_eV": 0.17, "growth_for_these_energies": {"favours_the_defect": "most", "chemical_potentials_from_elements_at_0_K_eV": {"S": -0.43, "Te": 0.0}, "in_equilibrium_with": ["the phases into which the crystal would decompose, in its place", "elemental Te", "solid Ag₂Te from the Materials Project", "solid SnS₂ from the Materials Project", "solid AgSnTe₂ (structure by analogy)"]}}, "structure": {"cell": {"a": 13.343, "b": 7.507, "c": 7.085}, "sites": [["Ag", "8b", 0.1448, 0.1743, 0], ["Sn", "4a", 0, 0.3425, 0.4975], ["Te", "8b", 0.1694, 0.1762, 0.6142], ["S", "4a", 0, 0.3503, 0.1368]], "relaxed_in": "r²SCAN+rVV10", "starting_structure": "a calculated one from the Alexandria database"}, "ground_state": {"method": "r²SCAN+rVV10", "program": "our DFT code", "energy_above_hull_meV_per_atom": 72, "magnetic_order": "none"}, "notes_on_the_results": {"notes": ["Charges from +2 to −2 were calculated, in a supercell of 48 atoms whose images lie 10.3 Å apart. There, at one mean-value k-point, away from Γ, VASP relaxed 17 defect structures with PBEsol, and then, with r²SCAN+rVV10, the best at each charge that the defect held. A relaxation stops, often at its first step in the second functional, once it is predicted to gain under 4 meV more in the first or 8 meV in the second, and that gain is counted. One that runs out of steps may have up to 50 meV left. The size correction (after Kumagai and Oba) uses a static permittivity of 12.3 to 13.9 by axis, from our DFT code's perturbation theory with r²SCAN. That functional gives this crystal a direct gap of only 0.28 eV, so the permittivity is a rough one, from a coarse k-mesh that avoids the points of high symmetry.", "Aligned by the mean electrostatic potential, HSE06's valence-band top lies 0.30 eV below r²SCAN+rVV10's, and its conduction-band bottom 0.14 eV above r²SCAN+rVV10's, whose gap is 0.15 eV with the supercell's settings. These values leave out spin–orbit coupling, which narrows the ground state's gap by 0.04 eV. Unless it is said below, a deep level stays put while those edges move, so its depth changes by that edge's shift.", "The defect is neutral at every Fermi level, with no level in the gap. No negative state was found to be stable in the gap (though the crossing (0/−2) lies only 0.10 eV inside the conduction band).", "At a charge of 0, it has 1 Sn at 2.41 Å and 3 Ag at 2.53 to 2.65 Å, where Te had 1 Sn at 2.71 Å and 3 Ag at 2.75 to 2.84 Å.", "At a charge of −2 it or the atoms near it can rearrange, but the best such structure that was found misses being stable by 0.21 eV where it comes nearest: it has 1 Sn at 2.42 Å and 3 Ag at 2.51 to 2.60 Å, where Te had 1 Sn at 2.71 Å and 3 Ag at 2.75 to 2.84 Å, and one S atom has moved 1.3 Å off its site.", "These energies put the crystal 72 meV per atom above its competing phases of other formulas, so it is taken as level with them, which narrows the chemical potentials' range or fixes them.", "At a charge of −2 at least one starting structure didn't settle, or rearranged the whole cell, and is left out.", "No growth is in equilibrium with so unstable a crystal. Its own atoms' chemical potentials are on average 0.07 eV higher than those that are used, and one element's may be many times that, which would shift the formation energies, but not the levels."], "on_the_method": {"known_error": "This sort of defect wasn't checked systematically, but donors' levels deeper than 0.1 eV were 0.4 eV from measured ones on average, and anion vacancies' 0.6 eV; formation energies were 0.5 eV off for Schottky and Frenkel pairs, nearly all in halides, and a like calculation of neutral oxygen vacancies was 0.8 eV off."}}, "run_times": {"this_property": ["Our DFT code, r²SCAN single point, 2 runs (12 atoms): 15 s (36 k-points) and 29 s (120 k-points) on 4 vCPUs (AMD EPYC).", "Our DFT code, r²SCAN single point with band energies (12 atoms, 72 k-points, bands at 85 k-points): 23 s on 16 vCPUs (AMD EPYC).", "Our DFT code, r²SCAN single point with band energies, 2 runs (12 atoms, 72 k-points): 23 s (bands at 4 k-points) and 27 s (bands at 12 k-points) on 4 vCPUs (AMD EPYC).", "Our DFT code, HSE06 single point with band energies, 2 runs (12 atoms, 48 k-points): 3.9 min (bands at 3 k-points) and 4.5 min (bands at 4 k-points) on 16 vCPUs (AMD EPYC).", "Our DFT code, HSE06 single point (12 atoms, 48 k-points): 3.8 min on 16 vCPUs (AMD EPYC).", "Our DFT code, r²SCAN single point with band energies (12 atoms, 64 k-points, bands at 4 k-points): 20 s on 4 vCPUs (AMD EPYC).", "Our DFT code, r²SCAN DFPT permittivity and Born charges with their ground state (12 atoms, 3×3×3 k-mesh): 4.3 min on 16 vCPUs (AMD EPYC).", "Our DFT code, r²SCAN DFPT Γ-point phonons with their ground state (12 atoms, 3×3×3 k-mesh): 34 min on 16 vCPUs (AMD EPYC).", "pydefect, finite-size charge corrections, 15 runs: 2 to 3 s each on 4 vCPUs (AMD EPYC), summing to 42 s.", "Its runs, timed or not, include those on the perfect crystal, and any on an element, but not those behind its hull of competing phases."]}}